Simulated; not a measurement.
{"formula": "BaSr4S5", "space_group": "Immm", "property": "large polarons", "method": {"name": "r²SCAN+rVV10, by Fröhlich's model and Feynman's solution of it, from the band masses, the Born charges and the vibrations at Γ, with the response to a field in r²SCAN", "program": "dft", "known_error": "In our tests on six simple semiconductors and halides, the electrons' coupling lay within 20% of the value that follows from measurements in five (listed by Devreese, arXiv:cond-mat/0004497) and was half of it in CuCl (whose measured phonon we took from memory), and holes, edges of d or f bands and compounds of Pb, Bi or Po weren't tested."}, "notes": ["Masses are in electron masses, at the polar phonons' energy from each band edge, and α is the Fröhlich coupling. The model leaves out short-range forces, which can trap a carrier whatever its α.", "Here k is in the reciprocal vectors of the cell that is given.", "The remaining notes are on the crystal's structure and ground state.", "The gap in r²SCAN+rVV10 is typically 20 to 30% too narrow, by our tests."], "caution": "Some of these results are doubtful; see the notes after them.", "structure": {"cell": {"a": 4.301, "b": 6.108, "c": 21.57}, "sites": [["Ba", "2a", 0, 0, 0], ["Sr", "4i", 0, 0, 0.2023], ["Sr", "4i", 0, 0, 0.3983], ["S", "2d", 0.5, 0, 0.5], ["S", "4j", 0.5, 0, 0.106], ["S", "4j", 0.5, 0, 0.3007]], "relaxed_in": "r²SCAN+rVV10", "starting_structure": "a calculated one from the Alexandria database"}, "values": {"electron_frohlich_coupling": null, "electron_polaron_binding_meV": null, "electron_polaron_mass_m_e": null, "hole_frohlich_coupling": 2.56, "hole_polaron_binding_meV": 92, "hole_polaron_mass_m_e": 1.4, "mean_longitudinal_polar_phonon_meV": 35}, "ground_state": {"method": "r²SCAN+rVV10", "program": "dft", "energy_above_hull_meV_per_atom": 14, "magnetic_order": "none"}, "notes_on_the_results": {"notes": ["ε∞ is 4.33 and ε₀ is 11.0, and 1/ε∞ − 1/ε₀, as a mean over directions, is 0.140. The longitudinal polar modes that screen most lie at about 36 meV.", "Electrons, at the zone-boundary point k = (0.5, 0, 0.5): the conductivity mass is 0.43, and α uses ⟨√m⟩² = 0.48. Summed over the polar modes, α is 1.92, and with a mean phonon of 35 meV the length √(ħ/2mω) is 15.2 Å. The polaron is bound by 68.2 meV, and its mass is 0.66. With the band's anisotropy, the coupling is taken to add to the polaron's mass as α = 2.14 would in a round band. By direction and band, the masses run from about 0.32 to 1.3 or more, so one mass stands for them only roughly. None of these numbers for the electrons counts as a value, since in r²SCAN+rVV10 another valley at the zone-boundary point k = (0, 0, 1), or a flat stretch of the band, lies within 0.05 eV of their edge, and the model leaves that out.", "Holes, at Γ: the conductivity mass is 0.81, and α uses ⟨√m⟩² = 0.85, over 3 bands. Summed over the polar modes, α is 2.56, and with a mean phonon of 35 meV the length √(ħ/2mω) is 11.4 Å. The polaron is bound by 91.9 meV, and its mass is 1.4. The bands' mixing, which is left out, would make the polaron heavier. By direction and band, the masses run from about 0.27 to 2.1 or more, so one mass stands for them only roughly. Another valley at a point near k = (0.44, 0, 0), 0.12 eV further from the gap, is left out."]}, "run_times": {"this_property": ["r²SCAN+rVV10 finite-difference Γ-point phonons with their ground state (10 atoms, 64 k-points): 30 s on 16 vCPUs (AMD EPYC).", "r²SCAN DFPT permittivity and Born charges with their ground state (10 atoms, 64 k-points, further k-points of its own for the field's response): 20 s on 16 vCPUs (AMD EPYC).", "r²SCAN+rVV10 single point with band energies, 2 runs (10 atoms, 36 k-points): 8 s (bands at 56 k-points) and 9 s (bands at 105 k-points) on 16 vCPUs (Intel Xeon).", "r²SCAN+rVV10 single point with band energies, 5 runs (10 atoms, 36 k-points): from 6 s (bands at 7 k-points) to 17 s (bands at 20 k-points) on 4 vCPUs (Intel Xeon), summing to 56 s.", "Together these used 22 vCPU-minutes."]}}